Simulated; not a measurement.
{"formula": "CsTaS3", "space_group": "P6_3mc", "property": "refractive index and optical absorption", "method": {"name": "r²SCAN+rVV10 by independent particles, moved to HSE06's gap, without excitons, local fields, phonons or spin–orbit coupling", "program": "dft", "known_error": "In our tests on 54 crystals with direct gaps over 1.2 eV, it missed the refractive index measured below the gap by 3% on average, while Abbe numbers were about a quarter too high, and absorption near the edge was often only half the measured."}, "notes": ["The onsets share the error of HSE06's gap. In our tests on 150 semiconductors to which it gave 1 to 4 eV, HSE06 missed the measured gap by 0.3 eV on average, and was up to about 1 eV too narrow in ionic ones."], "caution": "The crystal's structure or ground state is in some doubt; see the notes after the results.", "structure": {"cell": {"a": 7.277, "c": 5.995}, "sites": [["Cs", "2b", "1/3", "2/3", 0], ["Ta", "2a", 0, 0, 0.2039], ["S", "6c", 0.1561, 0.8439, 0.5003]], "relaxed_in": "r²SCAN+rVV10", "starting_structure": "a calculated one from the Materials Project"}, "values": {"refractive_index_at_long_wavelengths": 2.53, "electronic_permittivity": 6.42, "refractive_index_at_589_nm": 2.73, "refractive_index_at_589_nm_by_polarisation": {"across c": 2.45, "along c": 3.22}, "birefringence_at_long_wavelengths": 0.215, "birefringence_at_589_nm": 0.769, "abbe_number": null, "onset_of_direct_absorption_at_1_per_μm_eV": 1.66, "onset_above_band_gap_eV": 0.6, "onset_of_direct_absorption_at_10_per_μm_eV": 2.5, "direct_absorption_at_589_nm_per_μm": 6.7, "efficiency_of_an_ideal_solar_cell_0.5_μm_thick_by_direct_absorption_percent": 16.8}, "ground_state": {"method": "r²SCAN+rVV10", "program": "dft", "energy_above_hull_meV_per_atom": 13, "magnetic_order": "none"}, "notes_on_the_results": {"notes": ["Every transition is moved up by 0.51 eV, which makes the least direct gap 1.06 eV, as in HSE06. That is also its band gap.", "The transition across r²SCAN+rVV10's least direct gap, at Γ, is forbidden or nearly so: its Kane energy 2|p|²/m is under 0.01 eV. The first transition at that point whose mean Kane energy is 1 eV or more lies 2.28 eV higher.", "Direct absorption that is under 1 per μm, but can still matter in a thick piece, begins at the least direct gap of 1.06 eV.", "Some polarisation reaches 1 per μm at 1.65 eV, and at 1.86 eV all of them do, a spread of 0.21 eV. By axis, it is first reached at 1.65 eV across c and 1.86 eV along c.", "Up to 8 eV, the mean ε₂, smoothed by 0.1 eV, has peaks of 3.2 at 2.8 eV, 9.1 at 3.5 eV, 5.1 at 4.6 eV and 5.8 at 6.3 eV.", "Light of 589 nm lies above the direct gap, so the index there is the real part of a complex one, which we haven't tested and which can change fast with the wavelength. The mean index doesn't rise from 656 nm to 486, where it is 2.85 and 2.85, so it has no Abbe number.", "Sunlight (AM1.5G) offers 45.3 mA/cm² above the band gap of 1.06 eV, of which a film 500 nm thick on a mirror, with no reflection at its front, absorbs 24.4. With only the radiative loss of a perfect absorber with that gap, a film's efficiency would be 16.8%.", "The remaining notes are on the crystal's structure and ground state.", "The crystal lies 13 meV per atom above another structure of this formula, one from Alexandria in space group Pnma.", "At its size, the gap in r²SCAN+rVV10 is typically 20 to 40% too narrow, by our tests, and can be under half the real one."]}, "run_times": {"this_property": ["HSE06 single point with band energies (10 atoms, 80 k-points, bands at 1 k-point): 26 s on 16 vCPUs (AMD EPYC).", "r²SCAN+rVV10 single point with independent-particle optics (10 atoms, 150 k-points, 100 bands, k·p interpolation between the k-points): 77 s on 4 vCPUs (Intel Xeon).", "r²SCAN+rVV10 single point with independent-particle optics (10 atoms, 150 k-points, 1 k-point for the optics, 26 empty bands): 41 s on 4 vCPUs (Intel Xeon).", "Together these used 15 vCPU-minutes."]}}